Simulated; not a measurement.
{"formula": "KAgSnBr6", "space_group": "P-31c", "property": "Bader charges", "method": {"name": "r²SCAN+rVV10, with Bader's analysis of the density", "program": "our DFT code", "known_error": "In our tests on over 100 crystals, our DFT code's and VASP's mean charges of an element differed by 0.01 e in the median, and by about 0.3 e at most, in perchlorates, where our DFT code's match a calculation with all the electrons."}, "notes": ["A Bader charge is not an oxidation state: in a salt it's usually smaller, and in an alloy it also counts how the atoms share the space.", "Our own script averages the atoms' charges, and gives any maximum of the density on a bond between two like atoms of a non-metal or metalloid to those atoms.", "The values leave out spin–orbit coupling.", "The remaining notes are on the crystal's structure and ground state.", "r²SCAN+rVV10 puts Cu's and Ag's filled d levels too high, so such a compound's gap is typically 1 to 2 eV too narrow, and can close."], "values": {"mean_charges_e": {"K": 0.85, "Ag": 0.55, "Sn": 1.81, "Br": -0.53}, "mean_basin_volumes_Å3": {"K": 21.9, "Ag": 20.2, "Sn": 14.7, "Br": 39.2}}, "structure": {"cell": {"a": 7.139, "c": 13.476}, "sites": [["K", "2b", 0, 0, 0], ["Ag", "2c", "1/3", "2/3", 0.25], ["Sn", "2d", "2/3", "1/3", 0.25], ["Br", "12i", 0.0236, 0.3805, 0.6359]], "relaxed_in": "r²SCAN+rVV10", "starting_structure": "a calculated one from the Alexandria database"}, "ground_state": {"method": "r²SCAN+rVV10", "program": "our DFT code", "energy_above_hull_meV_per_atom": 50, "magnetic_order": "none"}, "run_times": {"this_property": ["Our DFT code, r²SCAN+rVV10 single point with Bader charges (18 atoms, 75 k-points): 18 s on 16 vCPUs (Intel Xeon)."]}}